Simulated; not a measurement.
{"formula": "Na2In2GeSe6", "space_group": "Cc", "property": "Bader charges", "method": {"name": "r²SCAN+rVV10, with Bader's analysis of the density", "program": "our DFT code", "known_error": "In our tests on over 100 crystals, our DFT code's and VASP's mean charges of an element differed by 0.01 e in the median, and by about 0.3 e at most, in perchlorates, where our DFT code's match a calculation with all the electrons."}, "notes": ["Sites are numbered by element in the order of the structure's list, and are given only where an element's atoms differ by 0.05 e or more.", "A Bader charge is not an oxidation state: in a salt it's usually smaller, and in an alloy it also counts how the atoms share the space.", "Our own script averages the atoms' charges, and gives any maximum of the density on a bond between two like atoms of a non-metal or metalloid to those atoms.", "The remaining notes are on the crystal's structure and ground state.", "The gap in r²SCAN+rVV10 is typically 20 to 30% too narrow, by our tests."], "values": {"mean_charges_e": {"Na": 0.86, "In": 1.16, "Ge": 1.04, "Se": -0.85}, "charges_of_unlike_sites_e": {"Se1": -0.96, "Se2": -0.78, "Se3": -0.77, "Se4": -0.82, "Se5": -0.95, "Se6": -0.79}, "mean_basin_volumes_Å3": {"Na": 10.6, "In": 20.2, "Ge": 15.1, "Se": 39.1}}, "structure": {"cell": {"a": 12.725, "b": 8.096, "c": 12.822, "beta": 108.9}, "sites": [["Na", "4a", 0, 0.0763, 0], ["Na", "4a", 0.2184, 0.3052, 0.67], ["In", "4a", 0.0364, 0.4209, 0.3135], ["In", "4a", 0.3513, 0.0644, 0.0087], ["Ge", "4a", 0.2903, 0.226, 0.2551], ["Se", "4a", 0.0185, 0.2758, 0.4854], ["Se", "4a", 0.2103, 0.0038, 0.8112], ["Se", "4a", 0.213, 0.2578, 0.0636], ["Se", "4a", 0.25, 0.4603, 0.3461], ["Se", "4a", 0.4143, 0.2005, 0.6268], ["Se", "4a", 0.4847, 0.235, 0.2999]], "relaxed_in": "r²SCAN+rVV10", "starting_structure": "a measured one from the Crystallography Open Database"}, "ground_state": {"method": "r²SCAN+rVV10", "program": "our DFT code", "energy_above_hull_meV_per_atom": 0, "magnetic_order": "none"}, "run_times": {"this_property": ["Our DFT code, r²SCAN+rVV10 single point with Bader charges (22 atoms, 64 k-points): 45 s on 16 vCPUs (AMD EPYC)."]}}